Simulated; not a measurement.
{"formula": "AgScO2", "space_group": "R-3m", "property": "point defect", "of": {"defect": "Mn on Sc's site"}, "method": {"name": "r²SCAN supercell at one k-point, searched from several starting structures in PBEsol, corrected for its size, and set against HSE06's band edges", "program": "VASP 6.6.1, with our DFT code for the band edges and the permittivity, and pydefect 0.10.1 for the correction", "known_error": "Twenty-nine levels of Ti to Cu, nearly all in tetrahedral semiconductors, were 0.2 eV from measured ones on average, but both in gaps of over 3.5 eV were 0.8 too high; formation energies were 0.5 eV off for Schottky and Frenkel pairs, nearly all in halides, and a like calculation of neutral oxygen vacancies was 0.8 eV off."}, "notes": ["Charges from +4 to −2 were calculated, in a supercell of 64 atoms whose images lie 9.7 Å apart. There, at one mean-value k-point, away from Γ, VASP relaxed 37 defect structures with PBEsol, and then, with r²SCAN, the best at each charge that the defect held. A relaxation stops, often at its first step in the second functional, once it is predicted to gain under 4 meV more in the first or 8 meV in the second, and that gain is counted. One that runs out of steps may have up to 50 meV left. The size correction (after Kumagai and Oba) uses a static permittivity of 8.4 to 14.1 by axis.", "Where Mn has a partly filled d or f shell, its levels are less sure, since r²SCAN misplaces such a shell.", "The remaining notes are on the crystal's structure and ground state.", "r²SCAN puts Cu's and Ag's filled d levels too high, so such a compound's gap is typically 0.8 to 1.5 eV too narrow, and can close."], "caution": "Some of these results are doubtful; see the notes after them.", "values": {"host_band_gap_eV": 3.51, "stable_charges": [1, 0, -1], "transition_levels": [{"charges": "+1/0", "above_valence_band_eV": 1.75, "below_conduction_band_eV": 1.77}, {"charges": "0/-1", "above_valence_band_eV": 2.41, "below_conduction_band_eV": 1.1}], "formation_energy_with_fermi_level_at_valence_band_top_eV": {"+1": -0.89, "0": 0.86, "-1": 3.27}, "formation_energy_with_fermi_level_in_mid_gap_eV": 0.86, "growth_for_these_energies": {"chemical_potentials_from_elements_at_0_K_eV": {"Mn": -4.77, "Sc": -8.6}, "in_equilibrium_with": ["elemental Ag", "solid Sc₂O₃ from the Materials Project", "solid Mn₂Sc₂O₇ from the Materials Project"]}, "unpaired_electrons": {"+1": 3, "0": 4, "-1": 5}, "capture_of_a_carrier": {"charge_before": 1, "captures": "electron", "zero_phonon_line_eV": 1.77, "relaxation_energy_eV": null, "mean_phonon_energy_meV": null, "huang_rhys_factor": null, "classical_barrier_to_nonradiative_capture_eV": null, "emission_peak_if_radiative_eV": null, "emission_width_at_300_K_eV": null}}, "structure": {"cell": {"a": 3.204, "c": 18.604}, "sites": [["Ag", "3a", 0, 0, 0], ["Sc", "3b", 0, 0, 0.5], ["O", "6c", 0, 0, 0.1116]], "relaxed_in": "r²SCAN", "starting_structure": "a calculated one from the Materials Project"}, "ground_state": {"method": "r²SCAN", "program": "our DFT code", "energy_above_hull_meV_per_atom": 0, "magnetic_order": "none"}, "notes_on_the_results": {"notes": ["Aligned by the mean electrostatic potential, HSE06's valence-band top lies 0.61 eV below r²SCAN's, and its conduction-band bottom 0.39 eV above r²SCAN's, whose gap is 2.51 eV with the supercell's settings. Unless it is said below, a deep level stays put while those edges move, so its depth changes by that edge's shift.", "At a charge of +1, with three unpaired electrons and 97% of the atoms' spin on one Mn, it has 6 O at 1.95 Å, where Sc had 6 O at 2.11 Å. At a charge of 0, with four unpaired electrons and 95% of the atoms' spin on one Mn, it has 6 O at 1.97 to 2.22 Å, where Sc had 6 O at 2.11 Å. At a charge of −1, with five unpaired electrons and 94% of the atoms' spin on one Mn, it has 6 O at 2.17 Å, where Sc had 6 O at 2.11 Å.", "By these energies the crystal can't form from O₂ at 1000 K and 1 bar (−1.10 eV for O), so the growth that needs the least of that gas is taken, whether or not it is the best.", "At a charge of +1 the defect can capture an electron from the conduction-band bottom, which frees 1.77 eV. The energy that the atoms then give to phonons is uncertain, since before they move the captured carrier may lie partly in a band, so it isn't given, and nor is what follows from it. Any error in HSE06's gap passes into these energies. Transitions within Mn's own d or f shells weren't calculated.", "With the Fermi level at the valence-band top, the formation energy is 1.67 eV at a charge of +4, 1.25 eV at +2 and 9.42 eV at −2. By these runs those charges are never stable, and in a larger cell the defect may not keep them.", "Elemental Mn is taken as antiferromagnetic, body-centred cubic δ-Mn. That came out below α-Mn, the real form at room temperature, in the collinear magnetic orders that we calculated. With the Fermi level less than 0.89 eV above the valence-band top, or less than 0.25 eV below the conduction-band bottom, its energy is below zero, so it would form until it had pushed the Fermi level back.", "Only the nearest neighbours are listed, so longer bonds may be left out. HSE06 often makes so wide a gap too narrow, by a few tenths of an eV or, in the widest, by over 2 eV, so levels may lie further from one edge or both than is given, and one just inside the true gap may be missed. The edges' error also passes into the formation energies of charged states, and of those with a shallow or localised carrier."]}, "run_times": {"this_property": ["Our DFT code, r²SCAN single point (4 atoms, 196 k-points): 5 s on 4 vCPUs (AMD EPYC).", "Our DFT code, HSE06 single point with band energies, 2 runs (4 atoms, 196 k-points): 13 s (bands at 1 k-point) and 21 s (bands at 2 k-points) on 16 vCPUs (AMD EPYC).", "Our DFT code, r²SCAN single point with band energies (4 atoms, 432 k-points, bands at 4 k-points): 6 s on 4 vCPUs (AMD EPYC).", "Our DFT code, r²SCAN DFPT Γ-point phonons, permittivity and Born charges with their ground state (4 atoms, 196 k-points, further k-points of its own for the field's response): 20 s on 4 vCPUs (AMD EPYC).", "pydefect, finite-size charge corrections, 40 runs: 2 to 4 s each on 4 vCPUs (AMD EPYC), summing to 2.0 min.", "Its runs, timed or not, include those on the perfect crystal, and any on an element, but not those behind its hull of competing phases."]}}